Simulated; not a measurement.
{"formula": "MnH2C6O4S", "space_group": "C2/c", "property": "refractive index and optical absorption", "method": {"name": "r²SCAN+rVV10 by independent particles, moved to HSE06's gap, without excitons, local fields, phonons or spin–orbit coupling", "program": "dft", "known_error": "We have no test on magnets, and in our tests on 54 other crystals with direct gaps over 1.2 eV, it missed the refractive index measured below the gap by 3% on average."}, "notes": ["In a magnet one shift for all transitions is crude, and those within an ion's own shell, which colour many such crystals, are missing. Its magnetic order, with its orbitals, has less symmetry than the given structure, and so adds to any difference between polarisations. Domains, or warmth, would average that part out. Local fields would lower the index and the absorption most for light polarised perpendicular to its layers. In our tests on four layered semiconductors, that index less the one within the layers was 0.2 to 0.6 too high, so a large birefringence may be half the real one, and a small one many times too small or of the wrong sign.", "The onsets share the error of HSE06's gap. In our tests on eight chalcogenides of divalent manganese, HSE06 missed the measured gap by 0.3 eV on average, and was about 1 eV too narrow in the one oxide.", "The remaining notes are on the crystal's structure and ground state.", "Without a U, the gap in r²SCAN+rVV10 of a compound with moments on an open d shell can be several times too narrow.", "r²SCAN+rVV10 can choose the wrong magnetic order, or give one to a crystal that really has none."], "structure": {"cell": {"a": 4.562, "b": 26.264, "c": 6.033, "beta": 110.16}, "sites": [["Mn", "4e", 0, 0.2228, 0.25], ["H", "8f", 0.2246, 0.4277, 0.9668], ["C", "8f", 0.071, 0.369, 0.1611], ["C", "8f", 0.1227, 0.4173, 0.0976], ["C", "8f", 0.1399, 0.3248, 0.0345], ["O", "8f", 0.0236, 0.2842, 0.4881], ["O", "8f", 0.1518, 0.1696, 0.0547], ["S", "4e", 0, 0.4624, 0.25]], "relaxed_in": "r²SCAN+rVV10", "starting_structure": "a measured one from the Crystallography Open Database"}, "values": {"refractive_index_at_long_wavelengths": 1.81, "electronic_permittivity": 3.29, "refractive_index_at_589_nm": 1.86, "refractive_index_at_589_nm_by_polarisation": {"at 54° from c": 1.6, "at 34° from a": 1.91, "along b": 2.05}, "birefringence_at_long_wavelengths": 0.393, "birefringence_at_589_nm": 0.443, "abbe_number": 22, "onset_of_direct_absorption_at_1_per_μm_eV": 3.87, "onset_above_band_gap_eV": 0.02, "onset_of_direct_absorption_at_10_per_μm_eV": 4.02, "direct_absorption_at_589_nm_per_μm": 0, "efficiency_of_an_ideal_solar_cell_0.5_μm_thick_by_direct_absorption_percent": 0.1}, "ground_state": {"method": "r²SCAN+rVV10", "program": "dft", "energy_above_hull_meV_per_atom": 200, "magnetic_order": "antiferromagnetic"}, "notes_on_the_results": {"notes": ["Every transition is moved up by 1.58 eV, which makes the least direct gap 3.87 eV, as in HSE06. The band gap in HSE06 is 3.84 eV, and without phonons nothing is absorbed between the two.", "The transition across r²SCAN+rVV10's least direct gap is weak: its Kane energy 2|p|²/m is 0.05 eV, as a mean over polarisations. The first transition at that point whose mean Kane energy is 1 eV or more lies 1.89 eV higher.", "Some polarisation reaches 1 per μm at 3.87 eV, and at 4.20 eV all of them do, a spread of 0.33 eV. The first polarisation lies at 23° from a and the last nearly perpendicular to the ab plane, 73° apart.", "Up to 11 eV, the mean ε₂, smoothed, has peaks of 1.9 at 4.3 eV, 4.9 at 6.2 eV, 2.3 at 8.1 eV and 2.3 at 10.0 eV."]}, "run_times": {"this_property": ["HSE06 single point with band energies (56 atoms, 16 k-points, bands at 6 k-points, spin-polarised): 1.9 min on 32 vCPUs (AMD EPYC).", "r²SCAN+rVV10 single point with independent-particle optics, 2 runs (56 atoms, 60 k-points, spin-polarised): 2.9 min (1 k-point for the optics, 96 empty bands) and 73 min (172 empty bands) on 16 vCPUs (AMD EPYC).", "Together these used 21 vCPU-hours."]}}